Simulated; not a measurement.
{"formula": "Mg2FeTeO6", "space_group": "P1", "property": "piezoelectric response", "method": {"name": "r²SCAN+U (U = 2.5 eV on Fe), from the Berry phases and stresses of strained cells, the Born charges and the vibrations at Γ, at 0 K, with those charges from Berry phases, and with the electronic permittivity in HSE06, in its magnetic order", "program": "dft", "known_error": "In our tests of r²SCAN on three crystals like wurtzite, d₃₃ was 2 to 20% from the measured one, and a soft crystal's coefficients, or those whose electrons' and atoms' parts largely cancel, can be much further off; none of those tests was on a magnet."}, "notes": ["The coefficients are the independent ones of one domain, in Voigt's notation, with x along a and y in the plane of a and b. e is for a held strain, and d for a free crystal. Both change sign in the inverted crystal.", "The values leave out spin–orbit coupling.", "The remaining notes are on the crystal's structure and ground state.", "In our tests on oxides, the gap in r²SCAN with a U missed measured ones by 0.5 eV on average, and was about as often too wide as too narrow.", "r²SCAN+U can choose the wrong magnetic order, or give one to a crystal that really has none."], "caution": "Some of these results are doubtful; see the notes after them.", "structure": {"cell": {"a": 5.156, "b": 5.18, "c": 5.507, "alpha": 117.1, "beta": 91.07, "gamma": 119.43}, "sites": [["Mg", "1a", 0, 0, 0], ["Mg", "1a", 0.4911, 0.9807, 0.4755], ["Fe", "1a", 0.2818, 0.5599, 0.8455], ["Te", "1a", 0.7951, 0.5859, 0.3857], ["O", "1a", 0.0569, 0.4746, 0.1795], ["O", "1a", 0.1736, 0.0466, 0.6515], ["O", "1a", 0.4223, 0.1193, 0.1815], ["O", "1a", 0.5995, 0.7678, 0.6544], ["O", "1a", 0.6901, 0.7505, 0.1725], ["O", "1a", 0.8855, 0.472, 0.6578]], "relaxed_in": "r²SCAN+U (U = 2.5 eV on Fe)", "starting_structure": "a calculated one from the Alexandria database"}, "values": {"largest_longitudinal_e_C_per_m2": 0.47, "largest_longitudinal_d_pC_per_N": 3.2, "largest_shear_d_pC_per_N": 5.4, "size_of_hydrostatic_d_pC_per_N": 0.6, "largest_longitudinal_g_mV_m_per_N": 35.1, "largest_thickness_coupling_k2_percent": 0.9, "largest_shear_thickness_coupling_k2_percent": 2.1, "largest_clamped_film_e31f_C_per_m2": 0.5, "largest_harvesting_figure_GPa": 2.8, "e_C_per_m2": {"e11": -0.22, "e12": 0.21, "e13": -0.02, "e14": 0.19, "e15": -0.17, "e16": 0.19, "e21": 0.19, "e22": -0.05, "e23": -0.02, "e24": 0.03, "e25": -0.04, "e26": 0.07, "e31": -0.22, "e32": -0.02, "e33": -0.03, "e34": -0.1, "e35": -0.08, "e36": 0.1}, "d_pC_per_N": {"d11": -1.5, "d12": 1.7, "d13": 0.0, "d14": 3.5, "d15": -2.6, "d16": 2.8, "d21": 1.1, "d22": -0.6, "d23": -0.3, "d24": 0.4, "d25": -0.8, "d26": 0.8, "d31": -1.0, "d32": 0.3, "d33": 0.2, "d34": -1.8, "d35": -1.4, "d36": 1.4}}, "ground_state": {"method": "r²SCAN+U", "program": "dft", "energy_above_hull_meV_per_atom": 61, "magnetic_order": "antiferromagnetic"}, "notes_on_the_results": {"notes": ["Perturbation theory here doesn't take r²SCAN with spin, so the electronic permittivity, on which k² and g rest in part, is HSE06's. The field's k-mesh was a little too coarse. So HSE06's response is corrected by half of the change that PBEsol+U shows from that mesh to a converged one, since HSE06's electronic permittivity changed by about that share in our tests. Uncorrected, the mean electronic permittivity is 3.59. In our tests HSE06's electronic permittivity was 5% below the measured one in MnO, and 7 to 25% below PBEsol+U's in four oxides.", "Elastic constants, with the atoms free and no field: C₁₁ = 271, C₁₂ = 121, C₁₃ = 99.8, C₂₂ = 256, C₂₃ = 92.5, C₃₃ = 244, C₄₄ = 55.8, C₅₅ = 63.9 and C₆₆ = 79.3 GPa, among others.", "The longitudinal e is largest in size along (x, y, z) = (0.86, −0.27, 0.44), at −0.47 C/m². Of that, 0.00 comes from the electrons with the atoms held, and −0.47 from the atoms' shifts, to which the vibration at 216 cm⁻¹ (74% Fe, 12% O and 11% Te, by kinetic energy) gives −0.25.", "A plate's most nearly longitudinal thickness vibration has a coupling k² of up to 0.9%, with the plate's normal along (x, y, z) = (0.86, −0.28, 0.43). Along it, the static permittivity with the cell held is 10.2, and the stiffness against stretching is 265 GPa. A shear thickness vibration's k² is up to 2.1%, with the normal along (x, y, z) = (0.90, 0.30, 0.32). Its motion is along (x, y, z) = (−0.21, 0.92, −0.32), with an e of 0.35 C/m² in size and a stiffness at zero field of 69.5 GPa. The static permittivity along that normal is 9.4.", "In a film that its substrate holds in the plane, the transverse coefficient e₃₁,f, which is the charge on its faces for a stretch in the plane, is up to 0.50 C/m² in size, with the film's normal along (x, y, z) = (0.93, −0.26, 0.24). With that normal, e₃₁,f is +0.50 C/m² for a stretch along (x, y, z) = (0.18, 0.94, 0.31), against +0.21 for one across that. Of the +0.50, +0.03 comes from the electrons with the atoms held, and +0.47 from the atoms' shifts, to which the vibration at 445 cm⁻¹ (71% O and 24% Mg, by kinetic energy) gives +0.39. The harvesting figure e₃₁,f²/ε is up to 2.8 GPa, with the normal along (x, y, z) = (0.95, −0.25, 0.20), where e₃₁,f is 0.49 C/m² in size and the film's relative permittivity is 9.8.", "In size, the largest longitudinal d is 3.2 pC/N, along (x, y, z) = (0.87, −0.27, 0.42). The largest voltage coefficient g of a plate with electrodes on its faces, which is d over the free crystal's permittivity, both along its normal, is 35.1 mV m/N, along (x, y, z) = (0.89, −0.27, 0.37). The largest shear coefficient of any cut is 5.4 pC/N in size, with the field along (x, y, z) = (0.88, 0.30, 0.38), and the shear in a plane that contains the field. The hydrostatic coefficient, which is the polarisation that an equal pressure on all sides gives, is 0.6 pC/N in size.", "For comparison, the crystal was relaxed again and calculated wholly in PBEsol, with a U of 3.5 eV on Fe. Its volume there is 0.3% larger. Its gap on the k-mesh is then 1.16 eV. That gives a largest longitudinal e of 0.43 C/m² and d of 3.1 pC/N. That relaxation, and any run in PBEsol with phonons or Berry phases, count in this record's times, but not in its values."]}, "run_times": {"this_property": ["r²SCAN+U finite-difference Γ-point phonons with their ground state (20 atoms, 72 k-points, spin-polarised): 30 min on 16 vCPUs (AMD EPYC).", "r²SCAN+U single point with Berry-phase polarisation, 74 runs (20 atoms, spin-polarised): from 26 s to 1.9 min (both of those: 144 k-points) on 16 vCPUs, summing to 75 min.", "HSE06 single point (20 atoms, 24 k-points, spin-polarised): 6.6 min on 16 vCPUs (AMD EPYC).", "HSE06 DFPT permittivity and Born charges with their ground state (20 atoms, 24 k-points, spin-polarised): 36 min on 32 vCPUs (Intel Xeon).", "PBEsol+U single point, 6 runs (20 atoms, spin-polarised): from 7 s (24 k-points, light settings) to 32 s (48 k-points) on 4 vCPUs, summing to 1.7 min.", "PBEsol+U single point, 2 runs (20 atoms, 192 k-points, spin-polarised): 27 to 30 s each on 16 vCPUs.", "PBEsol+U search for the lowest filling of the orbitals, 3 runs (20 atoms, 12 k-points, spin-polarised, light settings): 6 to 9 s each on 4 vCPUs (AMD EPYC), summing to 23 s.", "PBEsol+U single point with band energies, 4 runs (20 atoms, 192 k-points, spin-polarised): from 19 s (bands at 22 k-points) to 55 s (bands at 153 k-points) on 16 vCPUs (AMD EPYC), summing to 2.3 min.", "PBEsol+U DFPT permittivity and Born charges with their ground state, 2 runs (20 atoms, spin-polarised): 3.5 min (24 k-points) and 4.2 min (108 k-points, 144-point k-mesh for the field's response in a reduced basis) on 16 vCPUs.", "PBEsol+U relaxation (20 atoms, 48 k-points, spin-polarised, 6 steps): 21 s on 16 vCPUs (AMD EPYC).", "PBEsol+U DFPT Γ-point phonons, permittivity and Born charges with their ground state (20 atoms, 108 k-points, 144-point k-mesh for the field's response in a reduced basis, spin-polarised): 86 min on 16 vCPUs (AMD EPYC).", "PBEsol+U single point with Berry-phase polarisation, 13 runs (20 atoms, 210 k-points, spin-polarised): 19 to 29 s each on 16 vCPUs (AMD EPYC), summing to 5.3 min.", "Together these used 77 vCPU-hours."]}}